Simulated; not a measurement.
{"title": "Cl* + H* → HCl(g), at two neighbouring rebonded atoms at a step's foot (Ge–Cl and Ge–H) on Si(001)-2×1 with rebonded SB steps", "sort": "recombinative desorption", "process": "epitaxy on Si from the vapour, or its doping, pretreatment or contamination", "equation": "Cl* + H* → HCl(g)", "surface": "Si(001)-2×1 with rebonded SB steps: a strip of the top layer, three dimers long, that repeats every eight surface spacings. The steps cross its dimer rows, and the lower terrace's first atoms are bonded to their edges. It is clean but for the reacting site. The site is two neighbouring rebonded atoms at a step's foot (Ge and Ge), of which the first bears Cl and the second H. In the equation, * marks a group on the surface.", "series": [{"series": "recombinative desorption, as the face changes (reaction: Cl* + H* → HCl(g); crystal: Si; cover of the other sites: none; site's atoms: Ge and Ge)", "what_changes": "the face", "here": "(001)-2×1 with rebonded SB steps, at two neighbouring rebonded atoms at a step's foot (Ge–Cl and Ge–H)"}, {"series": "recombinative desorption, as the site's atoms change (reaction: Cl* + H* → HCl(g); crystal: Si; face: (001)-2×1 with rebonded SB steps; cover of the other sites: none; site: two neighbouring rebonded atoms at a step's foot)", "what_changes": "the site's atoms", "here": "at two neighbouring rebonded atoms at a step's foot (Ge–Cl and Ge–H)"}, {"series": "recombinative desorption, as the reaction changes (crystal: Si; face: (001)-2×1 with rebonded SB steps; cover of the other sites: none; site: two neighbouring rebonded atoms at a step's foot; site's atoms: Ge and Ge)", "what_changes": "the reaction", "here": "Cl* + H* → HCl(g), at two neighbouring rebonded atoms at a step's foot (Ge–Cl and Ge–H)"}, {"series": "recombinative desorption, as the cover of the other sites changes (reaction: Cl* + H* → HCl(g); crystal: Si; face: (001)-2×1 with rebonded SB steps; at two neighbouring rebonded atoms at a step's foot (Ge–Cl and Ge–H))", "what_changes": "the cover of the other sites", "here": "none"}, {"series": "recombinative desorption, as the site changes (reaction: Cl* + H* → HCl(g); crystal: Si; face: (001)-2×1 with rebonded SB steps; cover of the other sites: none; site's atoms: Ge and Ge)", "what_changes": "the site", "here": "at two neighbouring rebonded atoms at a step's foot (Ge–Cl and Ge–H)"}], "method": {"slab": "The slab has 7 atomic layers, and was built at the bulk's r²SCAN+rVV10 lattice constants. Its lowest two layers are held, as is the underside's ending of H. The top's reconstruction and cover were chosen, and weren't tested against others. For this record DFT relaxed all but the 128 held atoms of the slab's 270 (Ge₂Si₂₀₂H₆₅Cl), in a periodic cell of 15.37 by 30.75 Å at 90° (4.73 nm²) that is 22.5 Å high.", "dft": "Plane-wave PAW DFT in our DFT code, with a cutoff of 510 eV (around which the plane waves fade out), the single k-point (0.25, 0.25), Gaussian smearing of 0.02 eV and a dipole correction. Each gas is one molecule in a box, at the same cutoff. Structures were converged on r²SCAN+rVV10's own forces, to 0.03 eV/Å unless a doubt says otherwise, by our optimiser, in which a learned potential only chooses the next point. Each energy is then a single point with a search for lower electronic states, magnetic ones included. The values in HSE06-D3(BJ), rev-vdW-DF2 and RPBE are such single points on r²SCAN+rVV10's structures, and not those methods' own minima or saddles. RPBE has no dispersion term, so can put a state that dispersion binds, as it does a large adsorbed molecule, far too high.", "search": "Paths were searched with the potential PET-MAD (PET-MAD-S 1.6, learned from r²SCAN without spin), with D3(BJ) added. From 1 choice of reacting atoms it relaxed 80 poses with the bonds half made, tried to climb from 1 of them to saddles, and drove the bonds from 10 other starts, and found 10 paths, repeats included. One of the lowest paths was then tried in DFT. A lower path, or another reaction altogether, may exist.", "zero_point_terms": "They are harmonic, from the vibrations of 9 atoms at and around the reacting bonds, with all the others held. Each is for r²SCAN+rVV10's own states, and needn't suit a method whose value is between others."}, "known_errors": ["This sort of step missed our check against measurements. Against 6 measured barriers to the desorption of H₂ from Si, Ge and diamond, and of HCl and HBr from Ge, with zero-point terms added and the lowest of our mechanisms for each, r²SCAN+rVV10 was off by 0.33 eV on average (15% of their mean size), and too high in 4. On the same structures the error was 0.34 eV (15%) in HSE06-D3(BJ), 0.43 eV (19%) in rev-vdW-DF2, 0.49 eV (21%) in RPBE. Of 8 differences over 0.3 eV between those cases, r²SCAN+rVV10 had the right sign in 8, and was off by 0.63 eV (39%) on average. Most of the references rest on desorption peaks with an assumed prefactor, and are uncertain by about 15%. The largest misses, on diamond, are each for one mechanism. ", "In 94 random steps of this kind, a second search with two to four times the tries found a path more than 0.1 eV lower, or one with no barrier, in 6, where barriers averaged 1.0 eV. Six slower ones hadn't ended, and neither search can find a mechanism that wasn't among its routes.", "On our structures, mostly of non-metals, VASP's single points repeated 133 of r²SCAN+rVV10's barriers to 0.008 eV on average (1% of their mean size), and 159 reaction energies to 0.012 eV (1%). A finer k-mesh moved such values by under 0.01 eV on average (under 1%), and by 0.17 eV at most.", "Energies are electronic ones, extrapolated to no smearing, with no zero-point, thermal or entropy terms and no spin–orbit coupling. They hold for this slab and coverage, and the slab's size wasn't varied for this case."], "doubts": ["Some of these results are doubtful; see the notes after them."], "reacting_bonds": {"site_and_mechanism": "the two groups join and leave", "bonds_to_form": ["Cl270–H269"], "bonds_to_break": ["Ge24–H269"], "bonds_free_to_break_or_stay": ["Ge23–Cl270"]}, "outcome": "No saddle was found. The atoms were dragged into the product's bonding, and fell out of it when they were let go. So as far as it was followed, the step needs only the rise to the products apart. The rest of the way to the gas wasn't calculated.", "values": [{"quantity": "rise with no saddle", "definition": "The energy of the products apart less that of the surface before the step. r²SCAN+rVV10 found no saddle on the way. The other methods didn't test for one.", "eV": {"r²SCAN+rVV10": 2.13, "HSE06-D3(BJ)": 2.08, "rev-vdW-DF2": 1.79, "RPBE": 1.47}, "agreement": "The slab's 3 methods with dispersion span 0.34 eV, or 16% of r²SCAN+rVV10's value.", "zero_point_term_to_add_eV": {"r²SCAN+rVV10": -0.07}}, {"quantity": "reaction energy", "definition": "The energy of the products apart less that of the surface before the step. It's negative where the step releases energy. The surface after is the lowest of 3 relaxed forms.", "eV": {"r²SCAN+rVV10": 2.13, "HSE06-D3(BJ)": 2.08, "rev-vdW-DF2": 1.79, "RPBE": 1.47}, "agreement": "The slab's 3 methods with dispersion agree on the sign, and span 0.34 eV, or 16% of r²SCAN+rVV10's value. RPBE, without dispersion, has the same sign as r²SCAN+rVV10.", "zero_point_term_to_add_eV": {"r²SCAN+rVV10": -0.07}}], "notes": ["HSE06-D3(BJ)'s values are less sure, since the program warned of the surface before the step and the surface after the step (dispersion reference change)."], "states": {"about": "All of these are r²SCAN+rVV10's, unless a key names another method. An atom's number is its place in the cell, and a bonded neighbour is any atom within about 1.3 times the sum of the covalent radii, which at a saddle can be a mere contact. Energies count from the surface before the step, with any arriving gas far away. Stiff vibrations are the harmonic ones above 1300 cm⁻¹, of the atoms around the reacting bonds alone. Bader's charges are left out where their basins were doubtful, and on a slab with covalent bonds between like atoms, where their signs can mislead. Löwdin's are on another scale, and are too positive by the electrons that their orbitals miss, as their mean shows. Atoms' moments are Hirshfeld's. A slab's gap and edges are those of the whole thin slab at its k-points, surface states and underside included, so they aren't the material's own. Those points omit Γ, so they can overstate even the slab's gap, and serve only to compare states. Where a molecule has no bound empty level, its LUMO is a state of its box. The dipole is the whole cell's, and is positive where its positive end is on top.", "in_order": [{"state": "the surface before the step", "is": "a minimum", "energy_eV": 0.0, "lengths_Å": {"Cl270–H269": 3.84, "Ge24–H269": 1.53, "Ge23–Cl270": 2.19}, "stiff_vibrations_per_cm": [2076], "bonded_neighbours_Å": {"Ge23": "Cl270 2.19, Si55 2.41, Si54 2.44, Si27 2.55", "Ge24": "H269 1.53, Si55 2.43, Si56 2.44, Si28 2.54", "H269": "Ge24 1.53", "Cl270": "Ge23 2.19"}, "loewdin_charges_e": {"Ge23": 0.28, "Ge24": 0.07, "H269": 0.0, "Cl270": -0.27, "mean of all atoms": 0.04}, "moments_muB": {"cell": 0.0, "Si21": -0.17, "Si8": -0.12, "Si22": 0.11}, "gap_eV": {"r²SCAN+rVV10": 0.38, "HSE06-D3(BJ)": 0.68}, "band_edges_from_the_vacuum_eV": {"r²SCAN+rVV10": {"highest_filled": -5.11, "lowest_empty": -4.73}, "HSE06-D3(BJ)": {"highest_filled": -5.21, "lowest_empty": -4.53}}, "dipole_e_Å": -0.5}, {"state": "the path's start", "is": "a minimum", "energy_eV": 0.0, "lengths_Å": {"Cl270–H269": 3.83, "Ge24–H269": 1.53, "Ge23–Cl270": 2.19}}, {"state": "the path's end", "is": "no minimum, but the point to which the atoms were dragged", "energy_eV": 1.95, "lengths_Å": {"Cl270–H269": 1.28, "Ge24–H269": 3.4, "Ge23–Cl270": 3.97}}, {"state": "the surface after the step", "is": "a minimum", "bonded_neighbours_Å": {"Ge23": "Si55 2.40, Si54 2.41, Si27 2.56", "Ge24": "Si55 2.48, Si56 2.50, Si28 2.63"}, "loewdin_charges_e": {"Ge23": 0.14, "Ge24": -0.11, "mean of all atoms": 0.04}, "moments_muB": {"cell": 0.0, "Si8": -0.27, "Si7": 0.22}, "gap_eV": {"r²SCAN+rVV10": 0.38, "HSE06-D3(BJ)": 0.64}, "band_edges_from_the_vacuum_eV": {"r²SCAN+rVV10": {"highest_filled": -5.05, "lowest_empty": -4.67}, "HSE06-D3(BJ)": {"highest_filled": -5.14, "lowest_empty": -4.5}}, "dipole_e_Å": -0.36}, {"state": "the leaving gas", "is": "a molecule of HCl", "lengths_Å": {"Cl270–H269": 1.28}, "stiff_vibrations_per_cm": [2976], "bonded_neighbours_Å": {"H269": "Cl270 1.28", "Cl270": "H269 1.28"}, "loewdin_charges_e": {"H269": 0.28, "Cl270": -0.19, "mean of all atoms": 0.05}, "homo_lumo_gap_eV": {"r²SCAN+rVV10": 7.77, "HSE06-D3(BJ)": 8.29}}]}, "structures": {"about": "Positions in Å of the reacting groups and the atoms that hold them, with the vacuum along +z. The slab is periodic in its plane, so two bonded atoms may be printed a cell apart. The minima and saddles are r²SCAN+rVV10's.", "the path's start": "Ge23 7.68 10.48 13.67; Ge24 11.53 10.61 13.78; Si27 7.72 13.03 13.61; Si28 11.46 13.14 13.59; Si54 5.64 9.82 12.52; Si55 9.66 9.78 12.48; Si56 13.45 9.82 12.51; H269 11.53 10.05 15.21; Cl270 7.75 9.72 15.72", "the surface after the step": "Ge23 7.68 10.68 13.41; Ge24 11.51 10.43 14.12; Si27 7.74 13.23 13.58; Si28 11.49 13.02 13.65; Si54 5.61 9.80 12.55; Si55 9.72 9.78 12.52; Si56 13.36 9.81 12.55"}, "notes_on_the_results": {"doubts": ["Each slab's structure was made without spin, and wasn't made again where a single point found a lower state, to keep the steps buckled. ", "The single point of the surface after the step has a force of 0.24 eV/Å, where the run that made its structure had 0.02. That run had no spin, and the single point has moments."]}, "run_times": ["relaxations with the learned potential PET-MAD and D3(BJ) (270 atoms): 89 s on 8 vCPUs (AMD EPYC).", "r²SCAN+rVV10 relaxation in our DFT code, with the learned potential PET-MAD choosing the steps, 7 runs (268 to 270 atoms): 229 to 755 s each on 16 vCPUs (AMD EPYC, Intel Xeon).", "a run of our DFT code that needed more memory, 11 runs (268 to 270 atoms): 388 to 1,691 s each on 16 vCPUs (AMD EPYC, Intel Xeon).", "r²SCAN+rVV10 single point in our DFT code, with a search for lower electronic states, 9 runs (268 to 270 atoms): 1,923 to 4,972 s each on 32 vCPUs (AMD EPYC, AMD EPYC 9755, Intel Xeon).", "search for the step's paths with the learned potential PET-MAD and D3(BJ) (270 atoms): 1,483 s on 16 vCPUs (AMD EPYC).", "r²SCAN+rVV10 search for saddles and their ends in our DFT code, with the learned potential PET-MAD choosing the steps (270 atoms): 7,083 s on 16 vCPUs (Intel Xeon).", "r²SCAN+rVV10 relaxation of a molecule in our DFT code, with the learned potential PET-MAD choosing the steps (2 atoms): 17 s on 8 vCPUs (Intel Xeon).", "r²SCAN+rVV10 single point of a molecule in our DFT code, with a search for lower electronic states (2 atoms): 10 s on 8 vCPUs (AMD EPYC).", "rev-vdW-DF2 single point of a molecule in our DFT code, with a search for lower electronic states (2 atoms): 19 s on 8 vCPUs (Intel Xeon).", "RPBE single point of a molecule in our DFT code, with a search for lower electronic states (2 atoms): 15 s on 8 vCPUs (Intel Xeon).", "HSE06-D3(BJ) single point of a molecule in our DFT code, with a search for lower electronic states (2 atoms): 18 s on 8 vCPUs (Intel Xeon).", "rev-vdW-DF2 single point in our DFT code, with a search for lower electronic states, 2 runs (268 to 270 atoms): 317 to 1,277 s each on 32 vCPUs (AMD EPYC, Intel Xeon).", "RPBE single point in our DFT code, with a search for lower electronic states, 2 runs (268 to 270 atoms): 690 to 859 s each on 16 vCPUs (AMD EPYC, Intel Xeon).", "HSE06-D3(BJ) single point in our DFT code, with a search for lower electronic states, 2 runs (268 to 270 atoms): 85 to 97 s each on one H100.", "r²SCAN+rVV10 force constants by finite differences in our DFT code, 2 runs (268 to 270 atoms): 1,229 to 4,878 s each on 16 vCPUs (AMD EPYC, Intel Xeon).", "r²SCAN+rVV10 force constants by finite differences in our DFT code (2 atoms): 38 s on 8 vCPUs (Intel Xeon)."]}